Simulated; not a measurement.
{"formula": "YAl3(BO3)4", "space_group": "R32", "property": "lattice thermal conductivity", "of": {"temperature_K": 600}, "method": {"name": "the phonons' Boltzmann equation with three-phonon, four-phonon and isotope scattering, and wave-like tunnelling between branches, on forces from r²SCAN", "program": "The DFT code, phono3py 4.13 and FourPhonon 1.3, with our own scripts for the force constants", "known_error": "In our test of r²SCAN near 300 K on 44 crystals that are bonded in three dimensions, it lay typically 13% above single crystals' measured values and 50% above polycrystals', and one in ten was off by a factor of 2."}, "notes": ["The crystal is taken as perfectly ordered, and any mixing of its elements on one kind of site, as in a solid solution, would usually lower the conductivity, and greatly if their masses differ widely.", "The conductivity is a mean over directions, for the perfect lattice as it is at 0 K, whether or not that survives to this temperature.", "The force constants were fitted to the forces in 70 randomly displaced supercells, with Born charges found by perturbation theory with r²SCAN.", "The strongest bonds set the cubic forces' share, which says little of a loosely held atom.", "The carriers' medians are weighted by the heat that each mode carries, and that of the free path needn't be the product of the other two. These medians follow whichever modes still carry the heat, so more scattering can raise them.", "Branches are counted from the lowest at each wavevector.", "The phonons' mesh has 375 wavevectors, and a listed mode's share of the heat is that of all its equivalent wavevectors together. The modes nearest Γ also stand for the longer waves that the mesh misses, so their shares, and those of the lowest frequencies, depend on the mesh.", "Tunnelling between branches is in the conductivity, and is left out of the shares of the heat and of the medians.", "The grains' walls are taken to scatter every phonon. The values by axis within one grain have the bulk crystal's tunnelling.", "An element's sites are numbered in the order in which the structure lists them.", "Wavevectors q are in the reciprocal axes of the conventional cell.", "The remaining notes are on the crystal's structure and ground state.", "The gap in r²SCAN is typically 20 to 30% too narrow, by our tests."], "values": {"conductivity_W_per_m_K": 5.2, "conductivity_by_axis_W_per_m_K": {"a": 5.2, "b": 5.2, "c": 5.0}, "isotopically_pure_conductivity_W_per_m_K": 5.2, "conductivity_in_100_nm_grains_W_per_m_K": 4.6, "conductivity_by_axis_within_one_100_nm_grain_W_per_m_K": {"a": 4.7, "b": 4.7, "c": 4.3}, "frequency_below_which_heat_is_carried_in_100_nm_grains_cm-1": {"50%": 145, "90%": 392}, "percent_of_heat_by_the_lowest_three_branches_in_100_nm_grains": 48, "lattice_thermal_diffusivity_mm2_per_s": 1.4, "isochoric_heat_capacity_MJ_per_m3_K": 3.81, "heat_carriers": {"median_free_path_nm": 6.7, "median_speed_km_per_s": 3.5, "median_lifetime_ps": 1.9, "percent_of_heat_capacity_that_carries_half_the_heat": 2.0}, "frequency_below_which_heat_is_carried_cm-1": {"50%": 125, "90%": 356}, "percent_of_heat_by_frequency_cm-1": {"0 to 100": 40, "100 to 200": 32, "200 to 300": 13, "300 to 400": 6, "400 to 500": 3, "500 to 600": 2, "over 600": 3}, "percent_of_heat_by_branch": {"1": 19, "2": 20, "3": 14, "4": 7, "5": 7, "6": 7, "7 to 60": 26}, "modes_that_carry_the_most_heat": [{"branch": 2, "at": "q = (1/5, 0, 0)", "equivalent_wavevectors": 6, "frequency_cm-1": 46, "speed_km_per_s": 5.4, "lifetime_ps": 11, "percent_of_heat": 4.9}, {"branch": 3, "at": "q = (1/5, 0, 0)", "equivalent_wavevectors": 6, "frequency_cm-1": 81, "speed_km_per_s": 7.6, "lifetime_ps": 4.4, "percent_of_heat": 3.9}, {"branch": 1, "at": "q = (1/5, 0, 0)", "equivalent_wavevectors": 6, "frequency_cm-1": 36, "speed_km_per_s": 4.3, "lifetime_ps": 13, "percent_of_heat": 3.8}, {"branch": 3, "at": "q = (0, 0, 1/5)", "equivalent_wavevectors": 2, "frequency_cm-1": 77, "speed_km_per_s": 7.7, "lifetime_ps": 8.6, "percent_of_heat": 3.2}, {"branch": 2, "at": "q = (1/5, 0, 1/5)", "equivalent_wavevectors": 6, "frequency_cm-1": 64, "speed_km_per_s": 4.4, "lifetime_ps": 8.7, "percent_of_heat": 2.5}, {"branch": 1, "at": "q = (1/5, 0, 1/5)", "equivalent_wavevectors": 6, "frequency_cm-1": 50, "speed_km_per_s": 3.6, "lifetime_ps": 9.1, "percent_of_heat": 1.8}, {"branch": 2, "at": "q = (0, 1/5, 1/5)", "equivalent_wavevectors": 6, "frequency_cm-1": 65, "speed_km_per_s": 5.0, "lifetime_ps": 4.8, "percent_of_heat": 1.7}, {"branch": 3, "at": "q = (0, 1/5, 1/5)", "equivalent_wavevectors": 6, "frequency_cm-1": 98, "speed_km_per_s": 6.4, "lifetime_ps": 2.8, "percent_of_heat": 1.7}], "heat_capacity_weighted_anharmonic_linewidth_percent_of_frequency": 2.4, "cubic_forces_at_classical_thermal_displacements_percent_of_harmonic": 16, "four_phonon_percent_of_heat_carrying_phonons_scattering": 14, "tunnelling_percent_of_conductivity": 21}, "structure": {"cell": {"a": 9.286, "c": 7.225}, "sites": [["Y", "3a", 0, 0, 0], ["Al", "9d", 0.4442, 0, 0], ["B", "3b", 0, 0, 0.5], ["B", "9e", 0.557, 0, 0.5], ["O", "9e", 0.1488, 0, 0.5], ["O", "9e", 0.4087, 0, 0.5], ["O", "18f", 0.0331, 0.816, 0.1881]], "relaxed_in": "r²SCAN", "starting_structure": "a calculated one from the Materials Project"}, "ground_state": {"method": "r²SCAN", "program": "dft", "energy_above_hull_meV_per_atom": 0, "magnetic_order": "none"}, "notes_on_the_results": {"notes": ["The conductivity would be 15% higher without four-phonon scattering, and unchanged in the relaxation-time approximation.", "Our own correction for the longest sound waves, which phono3py's mesh samples poorly, gives 9% of the conductivity.", "Tunnelling isn't calculated again for the mean values without four-phonon scattering, with one isotope of each element and in grains, but is held at 1.1 W/(m K).", "By the fitted force constants, the lowest optical mode at Γ is 83 cm⁻¹, with 47% of its kinetic energy on O (23% on O2 and 20% on O3) and 44% on Y; and the lowest mode of the waves that double the cell, at q = (1/2, 0, 1/2), is 81 cm⁻¹, with 61% of its kinetic energy on Y and 28% on O (19% on O3).", "A separate calculation of its harmonic spectrum, by frozen waves, found no imaginary mode at its own wavevectors."]}, "run_times": {"this_property": ["Drawing of randomly displaced supercells: 3 s on 4 vCPUs (Intel Xeon).", "r²SCAN single point, 12 runs: from 15 s (80 atoms, 3 k-points) to 21 s (60 atoms, 2×2×2 k-mesh) on 4 vCPUs (AMD EPYC), summing to 3.6 min.", "r²SCAN single point, 62 runs: from 7 s (60 atoms, 9 k-points) to 22 s (100 atoms, 12 k-points) on 16 vCPUs (AMD EPYC), summing to 13 min.", "r²SCAN DFPT permittivity and Born charges with their ground state (20 atoms, 4×4×4 k-mesh, further k-points of its own for the field's response): 10 s on 16 vCPUs (AMD EPYC).", "phono3py and FourPhonon, phonon Boltzmann transport with three-phonon scattering and randomly sampled four-phonon processes, after a fit of force constants to given forces (20 atoms, 375 three-phonon q-points): 4.3 min on 16 vCPUs (AMD EPYC).", "Together these used 4.8 vCPU-hours."]}}